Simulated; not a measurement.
{"formula": "BaMgRhIn2", "space_group": "P4/mmm", "property": "relaxed structure and formation energy", "method": {"name": "r²SCAN", "program": "dft", "known_error": "On alloys and other crystals with few anions or none in our tests, it missed measured formation enthalpies by 0.05 eV per atom and volumes by 1.5% on average. Its competing phases and elements may have used any of our builds. Put on one zero, their energies agreed within 0.13 meV per atom in nine of ten, but about one magnetic run in fifty ended in another state."}, "notes": ["A learned potential took the relaxation's first steps, and DFT finished it. No distortion of lower symmetry was looked for, except any that an order of spins or orbitals brings, so the crystal may be unstable against one.", "The hull is built from a list of measured and predicted phases of these elements, in the same method. Most of those were relaxed by a learned potential and then loosely by DFT, which in a few left the potential's cell as it was.", "In our tests the cohesive energies of 22 transition metals missed by 0.4 eV per atom on average, and a compound carries its elements' errors in proportion.", "The states at the Fermi level are averaged over about 0.1 eV.", "The formation energy is relative to bcc Ba, hcp Mg, fcc Rh and tetragonal In.", "Our list of phases has no other structure of this formula, so none was compared."], "caution": "Some of these results are doubtful; see the notes after them.", "values": {"formation_energy_eV_per_atom": -0.506, "energy_above_hull_meV_per_atom": 80, "cohesive_energy_eV_per_atom": 3.3, "band_gap_eV": 0.0, "states_at_fermi_level_per_eV_per_atom": 0.48, "unenhanced_sommerfeld_coefficient_mJ_per_K2_per_mol_of_atoms": 1.13, "density_g_per_cm3": 6.02, "volume_Å3_per_atom": 27.26, "magnetic_order": "ferromagnetic", "kind_of_order_is_decided_in_this_method": true, "net_moment_μB_per_formula_unit": 0.71, "dimensions_of_bonding": 3, "is_polar": false, "nearest_neighbours_Å": {"Mg–Rh": 2.54, "Rh–In": 2.59, "Ba–In": 3.63}, "neighbours": {"Ba": "8 In at 3.63 Å and 4 Mg at 3.66 Å [cuboctahedron]", "Mg": "2 Rh at 2.54 Å (180° apart), 8 In at 3.63 Å and 4 Ba at 3.66 Å", "Rh": "2 Mg at 2.54 Å and 4 In at 2.59 Å", "In": "2 Rh at 2.59 Å (180° apart), 4 Ba at 3.63 Å and 4 Mg at 3.63 Å"}, "shortest_distances_of_other_pairs_Å": {"In–In": 3.66}, "lowest_mixture_of_other_formulas": [{"formula": "BaIn2", "space_group": "Imma", "share_of_atoms": 0.4, "formation_energy_eV_per_atom": -0.655, "structure_is_from": "the Materials Project"}, {"formula": "MgRh2In", "space_group": "Fm-3m", "share_of_atoms": 0.267, "formation_energy_eV_per_atom": -0.602, "structure_is_from": "the Materials Project"}, {"formula": "Mg2Rh", "space_group": "I4/mmm", "share_of_atoms": 0.2, "formation_energy_eV_per_atom": -0.429, "structure_is_from": "the Materials Project"}, {"formula": "BaIn", "space_group": "Cmcm", "share_of_atoms": 0.133, "formation_energy_eV_per_atom": -0.579, "structure_is_from": "the Materials Project"}], "energy_above_that_mixture_meV_per_atom": 80}, "structure": {"cell": {"a": 5.178, "c": 5.085}, "sites": [["Ba", "1a", 0, 0, 0], ["Mg", "1c", 0.5, 0.5, 0], ["Rh", "1d", 0.5, 0.5, 0.5], ["In", "2e", 0, 0.5, 0.5]], "relaxed_in": "r²SCAN", "before_relaxation": {"source": "a calculated one from the Alexandria database", "space_group": "P4/mmm", "cell": {"a": 5.22, "c": 5.101}, "sites": [["Ba", "1a", 0, 0, 0], ["Mg", "1c", 0.5, 0.5, 0], ["Rh", "1d", 0.5, 0.5, 0.5], ["In", "2e", 0, 0.5, 0.5]]}}, "notes_on_the_results": {"notes": ["DFT often gives a metal weak moments that the real one lacks, so this one's may not be real."]}, "run_times": {"relaxation_and_ground_state": ["The learned potential PET-MAD, first guess at the structure, which DFT may not use (5 atoms): 13 s on 4 vCPUs (AMD EPYC).", "r²SCAN single point, 11 runs: from 8 s (5 atoms, 250 k-points, light settings) to 23 s (10 atoms, 128 k-points, spin-polarised, light settings) on 4 vCPUs (AMD EPYC), summing to 2.6 min.", "r²SCAN single point (20 atoms, 64 k-points, spin-polarised, light settings): 15 s on 16 vCPUs (AMD EPYC).", "r²SCAN relaxation, 2 runs (5 atoms): 21 s (640 k-points, 4 steps) and 28 s (250 k-points, spin-polarised, 5 steps) on 4 vCPUs (AMD EPYC).", "r²SCAN single point with band energies (5 atoms, 640 k-points, bands at 168 k-points, spin-polarised): 10 s on 16 vCPUs (AMD EPYC).", "Together these used 21 vCPU-minutes."]}}